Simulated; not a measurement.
{"formula": "Sr5Zn", "space_group": "C2/m", "property": "magnetic ground state among collinear orders", "method": {"name": "r²SCAN", "program": "dft", "known_error": "On metals with no moment on V to Ni or in an f shell in our tests, it told rightly whether a magnet has a net moment or is an antiferromagnet in 4 of 7, gave moments to 7 of 18 that have no magnetic order, and made weak magnets' moments several times too large. Its competing phases and elements may have used any of our builds. Put on one zero, their energies agreed within 0.13 meV per atom in nine of ten, but about one magnetic run in fifty ended in another state."}, "notes": ["The moments are spins alone, and a site's is that within a sphere whose radius is about 0.4 of its atom's shortest bond.", "A label such as Sr1 counts that element's sites, in the structure's order.", "The polarisation is averaged over about 0.1 eV.", "r²SCAN can give a metal moments that are too large, or that the real one lacks, and can choose the wrong order."], "caution": "Some of these results are doubtful; see the notes after them.", "values": {"magnetic_order": "ferromagnetic", "kind_of_order_is_decided_in_this_method": true, "net_moment_μB_per_formula_unit": 0.06, "magnetisation_T": 0.002, "site_moments_μB": {"Sr1": -0.03, "Sr3": 0.04, "Zn": -0.05}, "spin_polarisation_at_fermi_level_percent": 8, "list_of_orders_from_another_structure_or_filling": [{"order": "parallel spins with another filling of the orbitals", "energy_meV_per_magnetic_atom": -16.9}, {"order": "parallel spins", "energy_meV_per_magnetic_atom": 0}, {"order": "no moments", "energy_meV_per_magnetic_atom": 82}]}, "structure": {"cell": {"a": 14.434, "b": 4.135, "c": 10.365, "beta": 113.29}, "sites": [["Sr", "2a", 0, 0, 0], ["Sr", "4i", 0.3309, 0, 0.2194], ["Sr", "4i", 0.3757, 0, 0.6232], ["Zn", "2c", 0, 0, 0.5]], "relaxed_in": "r²SCAN", "starting_structure": "a calculated one from the Alexandria database"}, "ground_state": {"method": "r²SCAN", "program": "dft", "energy_above_hull_meV_per_atom": 37}, "notes_on_the_results": {"notes": ["By their coarse meshes of k-points, the list's energies can be several meV off.", "The runs in the list of orders had another structure, spin state or filling of the orbitals than the ground state, so their energies don't measure the coupling of its spins.", "Another structure of this formula, one from Alexandria in space group P4/mmm, lies 14 meV per atom below the crystal.", "This is the lowest state found from seven collinear starts. The list's distances and energies, per Zn, are from rougher runs with fewer k-points, on the structure to which parallel spins first relaxed. The lowest of them is this state.", "Parallel spins gain 21 meV per Zn by a distortion that changes the crystal's symmetry, to which an opposed start led. No other order was obtained there, so none is compared with it.", "A distortion to a lower symmetry shifts atoms by up to 0.03 Å, which is averaged out in the structure that is given."]}}